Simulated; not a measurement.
{"material": "amorphous SiO₂/largely crystalline HfO₂ with an oxide layer of 75% P and 25% Ga", "family": "dipole layers between amorphous silica and largely crystalline hafnia", "design": {"dopant": "P", "codopant": "Ga", "share": 25}, "added_cations_1e14_per_cm2": {"Ga": 1.81, "P": 5.44}, "method": "Learned potentials made this structure. NEP89 quenched the two films, and PET-MAD relaxed them, and then, with every mass set to 25 u, melted the middle of the stack at 5000 K, held it at 3200 K for 4.5 ps, cooled it to 1400 K in 9 ps and then to 100 K, and relaxed it. r²SCAN at 500 eV (PAW, Γ point, dipole correction) then relaxed it for up to 12 steps, towards 0.12 eV/Å. Atoms tagged 0 stayed where the potentials put them, and those tagged 2 moved as one body. The undoped stacks' and crystalline oxides' values were calculated beforehand in the DFT code, with the same PAW files. A threshold shift is the vacuum step of a blank, which is the same stack with a layer of HfO₂, less this stack's. In trials with P alone, no chain of bonds joined the silica to the hafnia in 3 of 16 cells. The shift of such a cell is that of two separate faces with the oxide between them, and not of a bonded gate stack.", "check_against_measurements": "This method missed its check: for six elements, differences between mean shifts were 0.32 V off, where 0.25 was allowed and predicting no change gives 0.44. That supports a large change's direction, and not its size. The other quantities are unchecked. No measured shift was compared for Ga. No measured shift was compared for P.", "limits": "There is no silicon channel, gate metal or fixed charge, and the layer was put at the interface by hand. The potentials have no explicit long-range electrostatics. PET-MAD's energies favour large dipoles more than r²SCAN's do, so it probably exaggerates differences between layers. The slab's free faces can set its gap. The melt's height is fixed by an assumed volume for each oxide, which the added thickness mostly repeats.", "note": "This is one small glass. Its step scatters from glass to glass by 0.6 to 1.2 V, depending on the layer, so only the mean of many is a prediction. A state's shares are as the DFT code divides it among the atoms, and another division would give other shares.", "zero_of_the_shifts": "The blank only adds HfO₂ to HfO₂, which should shift nothing, yet its vacuum step lies 0.26 ± 0.05 V from that of the stack with no layer, for an unknown cause. So the zero of these shifts is unsure by about that much, and those from the blank were mostly more negative than the measured ones.", "threshold_shift_of_all_cells_V": {"mean": -0.287, "standard_error": 0.1, "cells": 124, "mean_from_the_stack_with_no_layer": -0.021}, "r2SCAN": {"vacuum_step_hafnia_less_silica_eV": -0.528, "slab_gap_eV": 4.115, "highest_filled_state_shares": {"O": 0.94, "Si": 0.0, "Hf": 0.05, "Ga": 0.02, "P": 0.0}, "lowest_empty_state_shares": {"O": 0.39, "Si": 0.0, "Hf": 0.61, "Ga": 0.0, "P": 0.0}, "threshold_shift_V": -0.889, "largest_force_left_eV_per_angstrom": 0.101, "dopants": {"Ga": {"effective_coordination_number": 3.85, "oxygen_bond_angstrom": 1.845, "share_of_its_oxygens_on_Si": 0.12, "share_of_its_oxygens_on_Hf": 0.88}, "P": {"effective_coordination_number": 3.94, "oxygen_bond_angstrom": 1.53, "share_of_its_oxygens_on_Si": 0.35, "share_of_its_oxygens_on_Hf": 0.57}}, "Si_O_Si_bridges": 43, "oxygens_on_one_Si": 11, "O_O_bonds": 0}, "structure_from_the_learned_potentials": {"cell_angstrom": [10.5, 10.5, 30.0], "elements": "O O O O O O Si O O O O O Si Si O O Si O O Si O O Si Si O O O Si O Si Si O O O O O Si O O O Si O O Si Si Si O Si Si Si Si Si O O Si Si O O O O O Si O O Si O O O O O O O Hf O Hf Hf O Hf Hf Hf O Hf O O O O O O O Hf Hf O Hf Hf O O O O Hf O O O Hf O O O O Hf O O O O O Hf O O O Hf Hf Hf O Hf O O O Hf Hf O O O O O O O O O O Hf Hf O O O Hf O O O O O Ga O P O O O O Ga O O P P O O P O O P P O O O", "tags": "11011101000011110100001111110101011001101010001011111001111110011000000121112121222212212121211121221121211211122111211112222122112212222121112211111111111111111111111111", "positions_angstrom": [[8.667, 3.148, 11.586], [4.14, 8.035, 16.95], [5.738, 10.232, 6.312], [4.567, 6.404, 13.415], [2.18, 5.182, 13.439], [4.436, 1.355, 10.769], [6.43, 6.566, 7.541], [1.477, 5.138, 10.98], [1.25, 0.537, 7.425], [0.655, 1.933, 5.305], [3.642, 8.702, 6.751], [6.142, 5.999, 9.062], [4.708, 2.5, 11.969], [6.433, 6.726, 10.508], [10.041, 1.363, 9.122], [5.037, 9.864, 14.875], [0.728, 7.141, 7.942], [2.167, 1.625, 9.558], [9.621, 7.134, 5.395], [8.644, 1.46, 8.28], [10.139, 5.967, 7.699], [3.02, 0.403, 5.632], [3.24, 5.993, 14.333], [8.239, 0.143, 12.391], [8.481, 6.964, 13.256], [7.453, 0.835, 11.16], [0.026, 7.231, 11.802], [1.941, 4.142, 12.19], [0.461, 9.756, 5.2], [8.166, 6.035, 14.467], [0.999, 1.764, 8.462], [5.41, 7.937, 10.93], [2.16, 6.698, 7.289], [0.992, 7.344, 9.497], [6.062, 3.082, 11.19], [4.944, 6.432, 6.826], [1.363, 0.512, 5.809], [7.711, 2.484, 9.153], [8.653, 9.159, 12.008], [7.773, 0.113, 8.054], [3.503, 0.659, 9.697], [8.379, 9.39, 5.883], [10.244, 3.136, 16.223], [7.14, 9.61, 6.94], [4.124, 10.233, 6.69], [3.674, 7.267, 7.461], [5.036, 1.524, 13.269], [10.28, 2.947, 6.29], [1.32, 6.757, 10.949], [8.964, 7.616, 11.866], [3.841, 8.159, 10.46], [7.434, 2.408, 10.741], [0.672, 3.189, 12.569], [0.056, 8.493, 7.346], [9.87, 8.713, 5.893], [5.84, 0.663, 14.375], [1.468, 1.014, 17.287], [2.748, 7.399, 11.416], [3.195, 3.22, 11.834], [2.642, 7.358, 15.01], [9.709, 0.881, 12.451], [9.252, 5.818, 6.343], [8.962, 2.128, 6.828], [8.014, 7.088, 10.648], [9.747, 2.478, 12.586], [9.746, 4.379, 5.699], [3.961, 7.389, 9.056], [6.796, 8.162, 7.604], [7.65, 5.815, 6.748], [4.055, 0.388, 8.183], [0.745, 3.134, 7.605], [3.278, 9.653, 10.3], [5.175, 6.685, 23.27], [8.666, 7.061, 21.106], [5.411, 9.666, 16.856], [8.752, 6.209, 19.308], [5.174, 2.801, 24.743], [8.223, 0.422, 19.043], [3.424, 4.097, 24.373], [5.495, 5.538, 19.579], [1.675, 2.802, 24.746], [6.926, 9.348, 24.371], [10.425, 0.318, 22.985], [6.924, 2.848, 22.789], [6.982, 2.073, 18.769], [5.177, 8.053, 24.741], [5.174, 10.494, 24.795], [6.584, 9.815, 18.625], [3.422, 2.846, 22.788], [1.554, 5.788, 19.606], [3.424, 9.348, 24.371], [10.209, 10.135, 19.18], [6.922, 4.097, 24.373], [0.119, 2.972, 20.716], [6.786, 7.033, 19.027], [1.938, 4.076, 20.673], [3.424, 0.32, 22.982], [8.685, 1.918, 20.957], [8.672, 6.684, 23.271], [10.428, 8.098, 22.785], [4.641, 9.126, 20.357], [8.249, 9.592, 20.657], [10.425, 9.345, 24.372], [1.643, 1.668, 21.152], [3.426, 5.57, 22.984], [5.352, 6.748, 21.15], [5.188, 1.562, 21.14], [1.674, 6.684, 23.269], [10.05, 2.627, 18.694], [0.128, 7.262, 19.365], [10.193, 4.871, 20.153], [8.675, 8.052, 24.742], [8.674, 10.494, 24.8], [6.778, 2.862, 20.669], [5.029, 3.978, 20.745], [2.081, 6.882, 21.118], [10.425, 2.845, 22.791], [0.084, 10.012, 17.262], [10.224, 8.719, 20.708], [3.427, 2.654, 20.724], [2.201, 6.427, 17.293], [5.176, 1.434, 23.271], [3.426, 8.097, 22.786], [1.674, 5.243, 24.796], [5.174, 5.244, 24.798], [3.394, 4.368, 17.246], [1.674, 1.434, 23.273], [8.676, 2.803, 24.746], [8.198, 6.722, 15.898], [7.386, 4.64, 19.873], [8.671, 5.243, 24.799], [6.923, 5.57, 22.983], [1.523, 9.461, 20.947], [6.928, 8.098, 22.786], [1.674, 8.052, 24.74], [6.927, 0.322, 22.983], [1.675, 10.493, 24.799], [6.49, 8.457, 20.478], [10.423, 4.098, 24.375], [6.711, 5.383, 14.197], [3.557, 5.413, 19.013], [8.854, 8.012, 17.876], [8.676, 1.435, 23.274], [10.422, 5.57, 22.985], [8.909, 0.519, 17.18], [5.026, 3.945, 13.199], [9.288, 4.853, 14.631], [7.317, 0.296, 13.717], [3.07, 8.601, 21.017], [3.133, 2.37, 18.698], [2.908, 1.484, 17.422], [9.393, 4.925, 17.683], [9.132, 2.502, 14.148], [6.059, 1.277, 15.952], [3.815, 5.109, 15.513], [6.408, 2.68, 17.111], [3.213, 2.5, 16.316], [6.225, 5.638, 11.738], [8.455, 8.188, 16.419], [2.683, 7.683, 16.571], [7.736, 3.472, 16.031], [1.753, 8.832, 16.833], [5.613, 5.299, 13.1], [5.356, 4.082, 17.678], [3.878, 0.331, 17.526], [9.029, 3.474, 15.299], [10.343, 3.752, 17.716], [9.646, 8.83, 15.719], [1.296, 4.189, 17.856], [7.134, 8.861, 16.143]]}, "structure_after_r2SCAN": {"cell_angstrom": [10.5, 10.5, 30.0], "elements": "O O O O O O Si O O O O O Si Si O O Si O O Si O O Si Si O O O Si O Si Si O O O O O Si O O O Si O O Si Si Si O Si Si Si Si Si O O Si Si O O O O O Si O O Si O O O O O O O Hf O Hf Hf O Hf Hf Hf O Hf O O O O O O O Hf Hf O Hf Hf O O O O Hf O O O Hf O O O O Hf O O O O O Hf O O O Hf Hf Hf O Hf O O O Hf Hf O O O O O O O O O O Hf Hf O O O Hf O O O O O Ga O P O O O O Ga O O P P O O P O O P P O O O", "tags": "11011101000011110100001111110101011001101010001011111001111110011000000121112121222212212121211121221121211211122111211112222122112212222121112211111111111111111111111111", "positions_angstrom": [[8.662, 3.138, 11.601], [4.099, 8.101, 16.894], [5.738, 10.232, 6.312], [4.527, 6.402, 13.33], [2.151, 5.182, 13.441], [4.427, 1.373, 10.764], [6.43, 6.566, 7.541], [1.464, 5.151, 10.976], [1.25, 0.537, 7.425], [0.655, 1.933, 5.305], [3.642, 8.702, 6.751], [6.142, 5.999, 9.062], [4.717, 2.525, 11.959], [6.449, 6.727, 10.503], [10.044, 1.353, 9.112], [5.037, 9.889, 14.849], [0.728, 7.141, 7.942], [2.167, 1.623, 9.551], [9.621, 7.134, 5.395], [8.644, 1.46, 8.28], [10.139, 5.967, 7.699], [3.02, 0.403, 5.632], [3.224, 6.024, 14.295], [8.228, 0.146, 12.38], [8.47, 6.942, 13.205], [7.451, 0.84, 11.141], [0.03, 7.267, 11.79], [1.937, 4.151, 12.182], [0.461, 9.756, 5.2], [8.16, 6.06, 14.452], [0.999, 1.764, 8.462], [5.421, 7.934, 10.923], [2.16, 6.698, 7.289], [0.994, 7.354, 9.49], [6.057, 3.095, 11.145], [4.944, 6.432, 6.826], [1.363, 0.512, 5.809], [7.728, 2.497, 9.148], [8.611, 9.156, 11.992], [7.773, 0.113, 8.054], [3.505, 0.662, 9.699], [8.379, 9.39, 5.883], [10.268, 3.212, 16.206], [7.14, 9.61, 6.94], [4.124, 10.233, 6.69], [3.674, 7.267, 7.461], [5.033, 1.539, 13.249], [10.28, 2.947, 6.29], [1.319, 6.771, 10.945], [8.963, 7.625, 11.841], [3.85, 8.16, 10.461], [7.436, 2.414, 10.736], [0.684, 3.168, 12.534], [0.056, 8.493, 7.346], [9.87, 8.713, 5.893], [5.84, 0.688, 14.361], [1.445, 1.07, 17.254], [2.748, 7.405, 11.406], [3.217, 3.27, 11.822], [2.635, 7.41, 14.928], [9.707, 0.866, 12.43], [9.252, 5.818, 6.343], [8.962, 2.128, 6.828], [8.03, 7.095, 10.605], [9.759, 2.46, 12.58], [9.746, 4.379, 5.699], [3.961, 7.389, 9.056], [6.796, 8.162, 7.604], [7.65, 5.815, 6.748], [4.055, 0.388, 8.183], [0.745, 3.134, 7.605], [3.292, 9.654, 10.297], [5.182, 6.762, 23.261], [8.658, 7.131, 21.084], [5.395, 9.703, 16.841], [8.754, 6.261, 19.299], [5.181, 2.878, 24.734], [8.222, 0.481, 19.023], [3.431, 4.174, 24.364], [5.497, 5.617, 19.561], [1.682, 2.878, 24.736], [6.933, 9.425, 24.362], [10.432, 0.395, 22.976], [6.931, 2.924, 22.78], [6.98, 2.135, 18.757], [5.184, 8.13, 24.732], [5.181, 10.57, 24.786], [6.587, 9.874, 18.595], [3.429, 2.923, 22.779], [1.57, 5.855, 19.59], [3.432, 9.424, 24.362], [10.205, 10.172, 19.133], [6.929, 4.174, 24.364], [0.127, 3.04, 20.71], [6.806, 7.103, 19.001], [1.957, 4.126, 20.61], [3.432, 0.396, 22.972], [8.688, 1.99, 20.945], [8.679, 6.76, 23.262], [10.435, 8.175, 22.776], [4.676, 9.198, 20.386], [8.26, 9.664, 20.646], [10.432, 9.422, 24.363], [1.645, 1.738, 21.151], [3.433, 5.647, 22.975], [5.372, 6.808, 21.135], [5.201, 1.635, 21.132], [1.681, 6.76, 23.26], [10.073, 2.695, 18.678], [0.132, 7.32, 19.352], [10.203, 4.937, 20.153], [8.682, 8.129, 24.733], [8.681, 10.571, 24.791], [6.781, 2.934, 20.658], [5.017, 4.034, 20.679], [2.092, 6.936, 21.109], [10.432, 2.922, 22.782], [0.047, 10.069, 17.215], [10.242, 8.785, 20.686], [3.433, 2.697, 20.704], [2.167, 6.492, 17.208], [5.183, 1.511, 23.261], [3.433, 8.173, 22.777], [1.681, 5.32, 24.787], [5.181, 5.32, 24.789], [3.411, 4.438, 17.212], [1.681, 1.51, 23.264], [8.683, 2.879, 24.737], [8.275, 6.752, 15.873], [7.386, 4.71, 19.863], [8.678, 5.32, 24.79], [6.93, 5.646, 22.974], [1.541, 9.511, 20.905], [6.935, 8.175, 22.776], [1.681, 8.129, 24.731], [6.934, 0.398, 22.974], [1.682, 10.57, 24.789], [6.523, 8.514, 20.475], [10.43, 4.174, 24.366], [6.663, 5.477, 14.231], [3.569, 5.534, 18.95], [8.895, 8.107, 17.819], [8.683, 1.512, 23.265], [10.429, 5.646, 22.976], [8.888, 0.602, 17.153], [5.084, 3.948, 13.186], [9.25, 4.843, 14.557], [7.318, 0.325, 13.704], [3.092, 8.653, 20.998], [3.13, 2.402, 18.677], [2.885, 1.542, 17.388], [9.404, 4.984, 17.675], [9.19, 2.478, 14.157], [6.054, 1.312, 15.929], [3.841, 5.168, 15.473], [6.408, 2.714, 17.093], [3.184, 2.572, 16.291], [6.265, 5.645, 11.74], [8.455, 8.242, 16.368], [2.649, 7.748, 16.492], [7.748, 3.478, 16.002], [1.712, 8.898, 16.716], [5.617, 5.324, 13.093], [5.364, 4.13, 17.634], [3.853, 0.384, 17.456], [9.043, 3.482, 15.277], [10.364, 3.821, 17.703], [9.592, 8.929, 15.63], [1.314, 4.26, 17.833], [7.09, 8.833, 16.12]]}, "run_times": ["melt and quench of 2 cells with the learned potential PET-MAD, 64 runs (170 atoms): 2,056 to 5,456 s each on 4 vCPUs (AMD EPYC, Intel Xeon).", "r²SCAN relaxation, 127 runs (170 atoms): 117 to 1,226 s each on 16 vCPUs (AMD EPYC, Intel Xeon).", "HSE06 single point, 4 runs (170 atoms): 515 to 1,251 s each on 16 vCPUs (AMD EPYC, Intel Xeon)."]}